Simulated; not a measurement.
{"formula": "VPt5", "space_group": "Cmmm", "property": "magnetic ground state among collinear orders", "method": {"name": "r²SCAN", "program": "dft", "known_error": "On metals of V to Ni other than oxides and halides in our tests, it told rightly whether a magnet has a net moment or is an antiferromagnet in 82 of 96, made strong magnets' net moments 14% too large on average, and gave moments to 13 of 22 that have no magnetic order. Its competing phases and elements may have used any of our builds. Put on one zero, their energies agreed within 0.13 meV per atom in nine of ten, but about one magnetic run in fifty ended in another state."}, "notes": ["The moments are spins alone, and a site's is that within a sphere whose radius is about 0.4 of its atom's shortest bond.", "A label such as Pt1 counts that element's sites, in the structure's order.", "The values with spin–orbit coupling rest on a further run, with no atom moved and the spins started along c. All the others leave it out.", "The polarisation is averaged over about 0.1 eV.", "Moments that are too large can reverse the polarisation's sign, as they do in iron.", "In our tests r²SCAN made most magnetic metals' net moments too large, a few by over half. A weak moment can be several times too large, and even a large one may not be real."], "caution": "Some of these results are doubtful; see the notes after them.", "structure": {"cell": {"a": 3.863, "b": 11.816, "c": 3.925}, "sites": [["V", "2a", 0, 0, 0], ["Pt", "2c", 0.5, 0, 0.5], ["Pt", "4i", 0, 0.3412, 0], ["Pt", "4j", 0, 0.1646, 0.5]], "relaxed_in": "r²SCAN", "starting_structure": "a calculated one from the Alexandria database"}, "values": {"magnetic_order": "ferromagnetic", "kind_of_order_is_decided_in_this_method": true, "net_moment_μB_per_formula_unit": 1.27, "magnetisation_T": 0.16, "site_moments_μB": {"V": 1.42, "Pt1": -0.08, "Pt2": -0.03, "Pt3": -0.07}, "spin_polarisation_at_fermi_level_percent": 28, "with_spin_orbit": {"sizes_of_spin_moments_μB": {"V": 1.4}, "net_spin_moment_μB_per_formula_unit": 1.34}, "without_it_on_the_same_k_points": {"sizes_of_spin_moments_μB": {"V": 1.44}, "net_spin_moment_μB_per_formula_unit": 1.38}, "list_of_orders": [{"order": "parallel spins", "energy_meV_per_magnetic_atom": 0}, {"order": "spins opposed in none of the V–V pairs at 3.86 Å, none at 3.93 Å and all at 6.21 Å", "energy_meV_per_magnetic_atom": 9.8}, {"order": "spins opposed in all of the V–V pairs at 3.86 Å, all at 3.93 Å and half at 6.21 Å", "energy_meV_per_magnetic_atom": 12.0}, {"order": "spins opposed in half of the V–V pairs at 3.86 Å, none at 3.93 Å and 1/4 at 6.21 Å", "energy_meV_per_magnetic_atom": 41}]}, "ground_state": {"method": "r²SCAN", "program": "dft", "energy_above_hull_meV_per_atom": 0}, "notes_on_the_results": {"notes": ["By their coarse meshes of k-points, the list's energies can be several meV off.", "This is the lowest state found from eight collinear starts. The list's distances and energies, per V, are from rougher runs with fewer k-points, on the structure relaxed from parallel spins. With the two compared states relaxed and with the full k-points, the best other state lies 11.5 meV per V higher. The list leaves out further states, from +55 up."]}}